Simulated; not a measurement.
{"formula": "MgInF5", "space_group": "C2/c", "property": "Raman spectrum", "method": {"name": "harmonic modes at Γ, from force constants, Born charges and Raman tensors by perturbation theory in r²SCAN, with Placzek's formula for a powder's areas at 532 nm and 300 K, off resonance", "program": "The DFT code, with our own scripts for the modes, their symmetries and their areas", "known_error": "In our tests on 40 insulators, half of 110 measured Raman lines were met within 1.4%, and nine in ten within 7%; the line of largest area was the one that is measured strongest in 8 of 10 crystals (whose spectra we took from memory), and no efficiency was set against a measured one."}, "notes": ["Strongest means of largest area. Widths aren't calculated, and a narrow line may stand taller.", "Only a few kinds of bond are examined in naming a mode's motion, so it may also stretch others.", "The remaining notes are on the crystal's structure and ground state.", "The gap of a halide in r²SCAN is typically 25 to 35% too narrow, by our tests."], "values": {"lines_allowed_by_symmetry": 18, "strongest_line_cm-1": 568, "strongest_line_percent_of_area": 36, "strongest_line_efficiency_1e-9_per_cm_per_sr": 14, "total_efficiency_1e-9_per_cm_per_sr": 38, "lines": [{"frequency_cm-1": 53, "symmetry": "Bg", "area_percent_of_strongest": 34, "kinetic_energy_and_motion": "F 99%"}, {"frequency_cm-1": 81, "symmetry": "Bg", "area_percent_of_strongest": "<1", "kinetic_energy_and_motion": "F 95%"}, {"frequency_cm-1": 105, "symmetry": "Ag", "area_percent_of_strongest": 27, "kinetic_energy_and_motion": "F 100%"}, {"frequency_cm-1": 141, "symmetry": "Ag", "area_percent_of_strongest": 12, "kinetic_energy_and_motion": "In 64%, F 36%"}, {"frequency_cm-1": 161, "symmetry": "Ag", "area_percent_of_strongest": 24, "kinetic_energy_and_motion": "F 75%, In 25%"}, {"frequency_cm-1": 167, "symmetry": "Bg", "area_percent_of_strongest": "<1", "kinetic_energy_and_motion": "In 79%, F 21%"}, {"frequency_cm-1": 176, "symmetry": "Bg", "area_percent_of_strongest": 8, "kinetic_energy_and_motion": "In 72%, F 28%; stretches In–F"}, {"frequency_cm-1": 214, "symmetry": "Ag", "area_percent_of_strongest": 4, "kinetic_energy_and_motion": "F 97%"}, {"frequency_cm-1": 239, "symmetry": "Bg", "area_percent_of_strongest": 3, "kinetic_energy_and_motion": "F 96%"}, {"frequency_cm-1": 261, "symmetry": "Bg", "area_percent_of_strongest": 15, "kinetic_energy_and_motion": "F 89%"}, {"frequency_cm-1": 262, "symmetry": "Ag", "area_percent_of_strongest": 16, "kinetic_energy_and_motion": "F 96%; stretches In–F"}, {"frequency_cm-1": 266, "symmetry": "Bg", "area_percent_of_strongest": 13, "kinetic_energy_and_motion": "F 88%"}, {"frequency_cm-1": 370, "symmetry": "Ag", "area_percent_of_strongest": 16, "kinetic_energy_and_motion": "F 98%; stretches In–F"}, {"frequency_cm-1": 420, "symmetry": "Bg", "area_percent_of_strongest": 2, "kinetic_energy_and_motion": "F 99%; stretches Mg–F and In–F"}, {"frequency_cm-1": 451, "symmetry": "Ag", "area_percent_of_strongest": 2, "kinetic_energy_and_motion": "F 97%; stretches In–F"}, {"frequency_cm-1": 499, "symmetry": "Bg", "area_percent_of_strongest": 2, "kinetic_energy_and_motion": "F 95%; stretches Mg–F and In–F"}, {"frequency_cm-1": 568, "symmetry": "Ag", "area_percent_of_strongest": 100, "kinetic_energy_and_motion": "F 100%; stretches In–F and Mg–F"}, {"frequency_cm-1": 595, "symmetry": "Bg", "area_percent_of_strongest": "<1", "kinetic_energy_and_motion": "F 90%; stretches In–F"}], "optical_modes_by_where_symmetry_allows_them": {"Raman": "8Ag + 10Bg", "infrared": "10Au + 11Bu"}, "mean_electronic_permittivity": 2.11}, "structure": {"cell": {"a": 8.659, "b": 6.379, "c": 7.274, "beta": 114.39}, "sites": [["Mg", "4a", 0, 0, 0], ["In", "4e", 0, 0.4472, 0.25], ["F", "4e", 0, 0.1085, 0.25], ["F", "8f", 0.0168, 0.3102, 0.9618], ["F", "8f", 0.2452, 0.0404, 0.6316]], "relaxed_in": "r²SCAN", "starting_structure": "a calculated one from the Alexandria database"}, "ground_state": {"method": "r²SCAN", "program": "dft", "energy_above_hull_meV_per_atom": 21, "magnetic_order": "none"}, "notes_on_the_results": {"notes": ["In the vibration at 568 cm⁻¹, with the largest move of an atom taken as 0.1 Å, the first-order changes of length include +0.01 to +0.10 Å for Mg–F (1.95 to 2.01 Å long, and changing most at 1.95) and −0.10 to −0.01 Å for In–F (2.01 to 2.33 Å long, and changing most at 2.01).", "For the three strongest lines, the sites with at least 15% of the kinetic energy are: F3 (77%) and F2 (20%) in the Ag line at 568 cm⁻¹; F3 (55%) and F2 (43%) in the Bg line at 53 cm⁻¹; F3 (65%) and F2 (35%) in the Ag line at 105 cm⁻¹. An element's sites are numbered in the structure's order.", "A separate calculation of its harmonic spectrum, by frozen waves, found no imaginary mode at its own wavevectors."]}, "run_times": {"this_property": ["r²SCAN DFPT Γ-point phonons, permittivity and Born charges with their ground state (14 atoms, 60 k-points, further k-points of its own for the field's response): 2.2 min on 4 vCPUs (Intel Xeon Platinum 8124M).", "r²SCAN DFPT Raman tensors and χ⁽²⁾ with their ground state (14 atoms, 3×3×3 k-mesh, 48-point k-mesh for the density and further k-points of its own for the field's response): 38 s on 16 vCPUs (Intel Xeon).", "Together these used 19 vCPU-minutes."]}}